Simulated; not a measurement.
{"series": "surface segregation, as the face changes (dopant: C; its sublattice: anion sites; crystal: GaN; cover: H)", "what_changes": "the face", "about": "These values are gathered from the members' own records, and the series may have further members that aren't given here. A pair of members is compared in the methods that have both. The methods disagree on it if two put it in opposite orders, each by more than any stated margin, and it's otherwise too close to tell if one is within that margin. Signs are counted likewise. A percentage is null where the mean size is within the margin. Agreement between methods doesn't show that they're right.", "quantities": [{"quantity": "the segregation energy from a deep layer to the lowest site in the outermost layer of the atoms that it replaces, with any cover left in place, in eV", "methods_and_checks": ["Plane-wave PAW DFT on slabs in the DFT code, with no zero-point terms. The structures were relaxed with r²SCAN+rVV10, and any other method is a single point on those. This sort of step missed our check against measurements. Against 6 measured segregation enthalpies on Si(001) and Ge(001), r²SCAN+rVV10 was off by 0.29 eV on average (53% of their mean size), and too low in 4. On the same structures the error was 0.30 eV (53%) in HSE06-D3(BJ), 0.26 eV (47%) in rev-vdW-DF2, 0.28 eV (51%) in RPBE. Of 9 differences over 0.3 eV between those cases, r²SCAN+rVV10 had the right sign in 8, and was off by 0.39 eV (72%) on average. The references are all one laboratory's, from growth that may not have reached equilibrium, and no compound was checked. RPBE has no dispersion term, so can put a state that dispersion binds, as it does a large adsorbed molecule, far too high. The methods' agreement is therefore also counted without it. "], "members": [{"member": "(000-1), with one top atom in four uncovered", "note": "Its own record lists a doubt.", "r²SCAN+rVV10": -0.79, "HSE06-D3(BJ)": -1.01, "rev-vdW-DF2": -0.48, "RPBE": -0.42}, {"member": "(0001), with one top atom in four uncovered", "note": "Its own record lists a doubt.", "r²SCAN+rVV10": -0.32, "HSE06-D3(BJ)": -0.37, "rev-vdW-DF2": -0.24, "RPBE": -0.25}, {"member": "(0001)-2×2 with N adatoms", "note": "Its own record lists a doubt.", "r²SCAN+rVV10": -0.87, "HSE06-D3(BJ)": -1.04, "rev-vdW-DF2": -0.61, "RPBE": -0.65}], "agreement": {"margin": 0.03, "all methods but RPBE": {"on_each_member's_sign": {"agree": 3, "disagree": 0}, "on_each_pair's_order": {"agree": 2, "disagree": 0, "too_close_to_tell": 1}}, "all methods": {"on_each_member's_sign": {"agree": 3, "disagree": 0}, "on_each_pair's_order": {"agree": 2, "disagree": 0, "too_close_to_tell": 1}}, "HSE06-D3(BJ) against r²SCAN+rVV10": {"on_each_member's_sign": {"agree": 3, "disagree": 0}, "on_each_pair's_order": {"agree": 2, "disagree": 0, "too_close_to_tell": 1}, "mean_difference": -0.147, "mean_absolute_difference_as_percent_of_the_mean_size": 22.2, "mean_absolute_difference_in_changes_between_members_as_percent_of_their_mean_size": 30.9}, "rev-vdW-DF2 against r²SCAN+rVV10": {"on_each_member's_sign": {"agree": 3, "disagree": 0}, "on_each_pair's_order": {"agree": 3, "disagree": 0}, "mean_difference": 0.217, "mean_absolute_difference_as_percent_of_the_mean_size": 32.8, "mean_absolute_difference_in_changes_between_members_as_percent_of_their_mean_size": 41.8}, "RPBE against r²SCAN+rVV10": {"on_each_member's_sign": {"agree": 3, "disagree": 0}, "on_each_pair's_order": {"agree": 3, "disagree": 0}, "mean_difference": 0.22, "mean_absolute_difference_as_percent_of_the_mean_size": 33.3, "mean_absolute_difference_in_changes_between_members_as_percent_of_their_mean_size": 54.5}}}, {"quantity": "the segregation energy from a deep layer to the lowest site in the second outermost layer of the atoms that it replaces, with any cover left in place, in eV", "methods_and_checks": ["Plane-wave PAW DFT on slabs in the DFT code, with no zero-point terms. The structures were relaxed with r²SCAN+rVV10, and any other method is a single point on those. This sort of step missed our check against measurements. Against 6 measured segregation enthalpies on Si(001) and Ge(001), r²SCAN+rVV10 was off by 0.29 eV on average (53% of their mean size), and too low in 4. On the same structures the error was 0.30 eV (53%) in HSE06-D3(BJ), 0.26 eV (47%) in rev-vdW-DF2, 0.28 eV (51%) in RPBE. Of 9 differences over 0.3 eV between those cases, r²SCAN+rVV10 had the right sign in 8, and was off by 0.39 eV (72%) on average. The references are all one laboratory's, from growth that may not have reached equilibrium, and no compound was checked. RPBE has no dispersion term, so can put a state that dispersion binds, as it does a large adsorbed molecule, far too high. The methods' agreement is therefore also counted without it. "], "members": [{"member": "(000-1), with one top atom in four uncovered", "note": "Its own record lists a doubt.", "r²SCAN+rVV10": -0.26, "HSE06-D3(BJ)": -0.37, "rev-vdW-DF2": -0.18, "RPBE": -0.15}, {"member": "(0001), with one top atom in four uncovered", "note": "Its own record lists a doubt.", "r²SCAN+rVV10": -0.1, "HSE06-D3(BJ)": -0.11, "rev-vdW-DF2": -0.09, "RPBE": -0.1}, {"member": "(0001)-2×2 with N adatoms", "note": "Its own record lists a doubt.", "r²SCAN+rVV10": -0.91, "HSE06-D3(BJ)": -0.84, "rev-vdW-DF2": -0.88, "RPBE": -0.85}], "agreement": {"margin": 0.03, "all methods but RPBE": {"on_each_member's_sign": {"agree": 3, "disagree": 0}, "on_each_pair's_order": {"agree": 3, "disagree": 0}}, "all methods": {"on_each_member's_sign": {"agree": 3, "disagree": 0}, "on_each_pair's_order": {"agree": 3, "disagree": 0}}, "HSE06-D3(BJ) against r²SCAN+rVV10": {"on_each_member's_sign": {"agree": 3, "disagree": 0}, "on_each_pair's_order": {"agree": 3, "disagree": 0}, "mean_difference": -0.0167, "mean_absolute_difference_as_percent_of_the_mean_size": 15.0, "mean_absolute_difference_in_changes_between_members_as_percent_of_their_mean_size": 22.2}, "rev-vdW-DF2 against r²SCAN+rVV10": {"on_each_member's_sign": {"agree": 3, "disagree": 0}, "on_each_pair's_order": {"agree": 3, "disagree": 0}, "mean_difference": 0.04, "mean_absolute_difference_as_percent_of_the_mean_size": 9.4, "mean_absolute_difference_in_changes_between_members_as_percent_of_their_mean_size": 8.6}, "RPBE against r²SCAN+rVV10": {"on_each_member's_sign": {"agree": 3, "disagree": 0}, "on_each_pair's_order": {"agree": 3, "disagree": 0}, "mean_difference": 0.0567, "mean_absolute_difference_as_percent_of_the_mean_size": 13.4, "mean_absolute_difference_in_changes_between_members_as_percent_of_their_mean_size": 13.6}}}]}